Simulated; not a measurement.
{"formula": "Ba3TeO6", "space_group": "P2_1/c", "property": "effective masses", "method": {"name": "r²SCAN without spin–orbit coupling or phonons, as the bare bands' conductivity masses, averaged over each edge's carriers at 300 K", "program": "The DFT code and BoltzTraP2 26.3.1", "known_error": "We have no test on bands as narrow as its holes', whose masses depend strongly on the functional, and whose real carriers often hop as small polarons, while in our tests the electrons' masses of 12 semiconductors were 8% off HSE06's."}, "notes": ["A carrier's mass is the harmonic mean over directions.", "The distance to the next band is the least at one k-point, among the states within 0.1 eV of the edge.", "Coordinates of k are in the reciprocal axes of the conventional cell.", "The remaining notes are on the crystal's structure and ground state.", "The gap in r²SCAN is typically 20 to 30% too narrow, by our tests."], "caution": "The crystal's structure or ground state is in some doubt; see the notes after the results.", "structure": {"cell": {"a": 6.24, "b": 6.228, "c": 10.688, "beta": 124.61}, "sites": [["Ba", "2a", 0, 0, 0], ["Ba", "4e", 0.261, 0.0271, 0.7519], ["Te", "2d", 0.5, 0, 0.5], ["O", "4e", 0.2069, 0.0246, 0.2887], ["O", "4e", 0.3008, 0.69, 0.0411], ["O", "4e", 0.3692, 0.2454, 0.5502]], "relaxed_in": "r²SCAN", "starting_structure": "a calculated one from the Alexandria database"}, "values": {"electron_mass_mₑ": 0.66, "electron_masses_by_direction_mₑ": {"at 11° from the normal to the ab plane": 0.63, "along b": 0.66, "at 11° from a": 0.71}, "electron_density_of_states_mass_mₑ": 0.66, "effective_density_of_conduction_states_at_300_K_per_cm3": 1.3e+19, "conduction_bottom_at": "Γ", "distance_to_the_next_conduction_band_eV": 0.1, "hole_mass_mₑ": 7.3, "hole_masses_by_direction_mₑ": {"at 11° from c": 5.4, "along b": 7.2, "at 11° from the normal to the bc plane": 11}, "hole_density_of_states_mass_mₑ": 9.2, "effective_density_of_valence_states_at_300_K_per_cm3": 7e+20, "valence_top_at": "zone-boundary point k = (0.5, 0, 0)", "distance_to_the_next_valence_band_eV": 0.0}, "ground_state": {"method": "r²SCAN", "program": "dft", "energy_above_hull_meV_per_atom": 16, "magnetic_order": "none"}, "notes_on_the_results": {"notes": ["The remaining notes are on the crystal's structure and ground state.", "The crystal lies 16 meV per atom above another structure of this formula, one built by analogy with a form of Sr₃TeO₆, in space group P-1."]}, "run_times": {"this_property": ["r²SCAN single point with band energies, 5 runs (20 atoms, 36 k-points): from 13 s (bands at 48 k-points) to 29 s (bands at 320 k-points) on 16 vCPUs (AMD EPYC), summing to 1.8 min.", "BoltzTraP2, band interpolation and Boltzmann transport (20 atoms, 8 bands, 552 irreducible k-points): 5 s on 4 vCPUs (Intel Xeon).", "Together these used 29 vCPU-minutes."]}}